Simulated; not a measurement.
{"title": "HCl splitting its H–Cl bond, from starts over Zr and O, on fluorinated monoclinic ZrO₂(001), with 7.5 bridging F per nm²", "sort": "an etchant's dissociation", "process": "chemical etching, by neutral molecules or atoms in a vacuum, with no ions, light or solvent", "equation": "the surface + HCl(g) → Cl (on 1 Zr) + H (on 1 O)", "notation": "A star marks an atom that is bound to the rest of the solid, a dot a dangling bond, and (g) one molecule or atom in the gas.", "surface": "fluorinated monoclinic ZrO₂(001), with 7.5 bridging F per nm².", "molecules": ["HCl, hydrogen chloride"], "series": [{"series": "A molecule parts over two of the surface's atoms (the proton's relay: none; the surface: fluorinated monoclinic ZrO₂(001), with 7.5 bridging F per nm²; the atoms to which its halves are drawn: Zr and O)", "what_changes": "the etchant", "here": "HCl"}, {"series": "A molecule parts over two of the surface's atoms (the etchant: HCl; the proton's relay: none; the atoms to which its halves are drawn: a cation and O)", "what_changes": "the surface and its site", "here": "fluorinated monoclinic ZrO₂(001), with 7.5 bridging F per nm²; Zr and O"}], "method": {"slab": "The slab was cut from the bulk crystal, with 4 trilayers, of which the lowest is held. Water was split on it, at places that were sought with the learned potential PET-MAD and ranked in r²SCAN+rVV10, and each OH was then replaced by F. Its back has the same ending, which is held too. For this record DFT relaxed all but the 28 held atoms of the slab's 104 (Zr₃₂O₅₆F₁₆), in a periodic cell of 10.26 by 10.46 Å at 90° (1.07 nm²) that is 27.5 Å high. The cell's sides and the held atoms' places were set beforehand, with our DFT code, another plane-wave PAW code.", "dft": "Plane-wave PAW DFT in VASP 6.6.1, with a cutoff of 500 eV, the Γ point alone, Gaussian smearing of 0.01 eV and a dipole correction. Each gas is one molecule in a box, at the same cutoff. The PAW datasets are VASP's Cl_h, F_GW_new, H_GW, O_GW_new and Zr_sv_GW, whose projectors are applied in real space on slabs. Structures were converged on r²SCAN+rVV10's own forces, to 0.03 eV/Å unless a doubt says otherwise, by our optimiser, in which a learned potential only chooses the next point. Each energy is then a single point from a fresh start, with its total moment held at a whole number. Where a closed shell on a slab had orbitals that polarise easily, or a narrow gap, a start with opposed moments was tried too, and a triplet if that won, if the gap was narrow or, in r²SCAN+rVV10, if one atom had filled and empty levels close together. A molecule with a small gap was tried at other total moments. Other methods began from r²SCAN+rVV10's moments, and on a slab kept an open shell's total. The lowest state is given, and that search can miss a lower one. The values in HSE06-D3(BJ), rev-vdW-DF2 and RPBE are such single points on r²SCAN+rVV10's structures, and not those methods' own minima or saddles. RPBE has no dispersion term, so can put a state that dispersion binds, as it does a large adsorbed molecule, far too high. Short launches in RPBE start each run, seed its spins, and print the charges of r²SCAN+rVV10's orbitals, which they then hold still. Their energies and forces, of which VASP can warn, aren't used. HSE06's exact exchange is on VASP's coarser grid (PRECFOCK = Fast), which by an estimate puts about 1% of such cases off by 0.02 to 0.05 eV, or over 10% of a small value.", "search": "Paths were searched with the potential PET-MAD (PET-MAD-S 1.6, learned from r²SCAN without spin), with D3(BJ) added. From 3 choices of reacting atoms it relaxed 125 poses with the bonds half made, tried to climb from 8 of them to saddles, and drove the bonds from 10 other starts, and found 13 paths, repeats included. The choices were of these sorts: over two bonded atoms; over two atoms that aren't bonded. One of the lowest paths was then tried in DFT. A lower path, or another reaction altogether, may exist. Any barrier between the gas and the path's start wasn't searched for in DFT. Beside those counts, a second search from 23 new starts, with another learned potential, offered DFT two further paths.", "zero_point_terms": "They are harmonic, from the vibrations of 10 atoms at and around the reacting bonds, with all the others held. DFT's are from central differences of 0.03 Å, which soften the turning of an X–H, so that a free H₂'s or HF's reads up to about 200i cm⁻¹. "}, "known_errors": ["This sort of step hasn't been checked against measurements. Where 17 saddles from the same search were set against experiments, mostly for small molecules on silicon and metals, r²SCAN+rVV10's energy from the gas was off by 0.38 eV on average (70% of their mean size), and too low in 16. These checks, and any counts of repeated searches, are from calculations in our DFT code, another code. The quickest 26 of 28 steps that were searched afresh in both codes had the same sort of outcome, though in one a search found only a part of the path. Their r²SCAN+rVV10 barriers and other energies differed by a mean 0.018 eV (under 2%), and by at most 0.05 eV but for two reaction energies (0.13 and 0.28 eV), whose searches probably found different products. The other 2 weren't compared.", "In a random 44 steps with a whole barrier, a harder search from another seed moved that by a mean 0.04 eV (3%), and lowered no highest saddle by over 0.05 eV, but in two it found only a barrier 0.3 or 0.5 eV (5 or 48%) higher. Of eight with a partial or stray path, it lowered one by 1.05 eV (75% of those barriers' mean). Of 11 with no barrier, it gave a saddle in one. ", "Energies are electronic ones, extrapolated to no smearing, with no zero-point, thermal or entropy terms and no spin–orbit coupling. They hold for this slab and coverage, and the slab's size wasn't varied for this case."], "reacting_bonds": {"mechanism_searched": "The molecule's Cl is drawn towards Zr, but may end elsewhere. Its H is drawn towards O, but may end elsewhere.", "site_and_mechanism": "over two bonded atoms", "bonds_to_break": ["Cl105–H106"], "pairs_that_the_search_drew_together": ["Zr89–Cl105", "O97–H106"]}, "outcome": "No barrier was found along this path. DFT followed it downhill to the reacted state. It starts 0.18 eV below the reactants apart, with the gas's nearest atom 2.6 Å from one of the surface's. The gas can also stay whole, as the adsorbed complex, and the barrier from that is unknown.", "values": [{"quantity": "barrier from the path's start to its end", "definition": "No saddle was found, in r²SCAN+rVV10. The other methods didn't test that.", "eV": {"r²SCAN+rVV10": 0.0}}, {"quantity": "adsorption energy", "definition": "The energy of the adsorbed complex less that of the reactants apart. It's negative where the gas binds, before it reacts. Only places near the reacting sites were searched.", "eV": {"r²SCAN+rVV10": -0.27, "HSE06-D3(BJ)": -0.32, "rev-vdW-DF2": -0.24, "RPBE": -0.05}, "agreement": "The slab's 3 methods with dispersion agree on the sign, and span 0.08 eV, or 30% of r²SCAN+rVV10's value. RPBE, without dispersion, has the same sign as r²SCAN+rVV10.", "zero_point_term_to_add_eV": {"r²SCAN+rVV10": 0.05}}, {"quantity": "reaction energy", "definition": "The energy of the path's end less that of the reactants apart. It's negative where the step releases energy. The product is the minimum in which this path ends, and may not be the lowest.", "eV": {"r²SCAN+rVV10": -1.3, "HSE06-D3(BJ)": -1.32, "rev-vdW-DF2": -1.09, "RPBE": -0.47}, "agreement": "The slab's 3 methods with dispersion agree on the sign, and span 0.23 eV, or 18% of r²SCAN+rVV10's value. RPBE, without dispersion, has the same sign as r²SCAN+rVV10.", "zero_point_term_to_add_eV": {"r²SCAN+rVV10": 0.14}}], "notes": ["A separate search over sites and conformers found no product of this equation alone that lies more than 0.05 eV below this path's."], "states": {"about": "All of these are r²SCAN+rVV10's, unless a key names another method. An atom's number is its place in the cell, and a bonded neighbour is any atom within about 1.3 times the sum of the covalent radii, which at a saddle can be a mere contact. Energies count from the surface before the step, with any arriving gas far away. Stiff vibrations are the harmonic ones above 1300 cm⁻¹, of the atoms around the reacting bonds alone. A slab's gap and edges are those of the whole thin slab at its k-points, surface states and underside included, so they aren't the material's own. Where a molecule has no bound empty level, its LUMO is a state of its box. The dipole is the whole cell's, and is positive where its positive end is on top. Bader's charges are from VASP's smooth valence density, in basins that critic2 found, and in tests lay up to 0.23 e from those of our DFT code (about 6% of Si's, and 10% of H's). ", "in_order": [{"state": "the surface before the step", "is": "a minimum", "bonded_neighbours_Å": {"Zr89": "O97 1.93, O81 2.05, O77 2.11, O73 2.18, F102 2.11, F94 2.14", "O97": "Zr89 1.93, Zr87 1.97"}, "bader_charges_e": {"Zr89": 2.67, "O97": -1.17}, "gap_eV": {"r²SCAN+rVV10": 4.43, "HSE06-D3(BJ)": 5.55}, "band_edges_from_the_vacuum_eV": {"r²SCAN+rVV10": {"highest_filled": -8.13, "lowest_empty": -3.71}, "HSE06-D3(BJ)": {"highest_filled": -8.92, "lowest_empty": -3.36}}, "dipole_e_Å": 0.01}, {"state": "the arriving gas", "is": "a molecule of HCl", "lengths_Å": {"Cl105–H106": 1.28}, "stiff_vibrations_per_cm": [2979], "bonded_neighbours_Å": {"Cl105": "H106 1.28", "H106": "Cl105 1.28"}, "bader_charges_e": {"Cl105": -0.3, "H106": 0.3}, "homo_lumo_gap_eV": {"r²SCAN+rVV10": 7.79, "HSE06-D3(BJ)": 8.3}}, {"state": "the adsorbed complex", "is": "a minimum off the path, the lowest that was found with the gas whole, which may lie at another site", "energy_eV": -0.27, "lengths_Å": {"Cl105–H106": 1.3, "H106–O97": 1.77, "H106–Zr89": 3.26}, "stiff_vibrations_per_cm": [2599], "bonded_neighbours_Å": {"Zr89": "O97 1.95, O81 2.05, O77 2.10, O73 2.18, F102 2.10, F94 2.13", "O97": "Zr89 1.95, Zr87 1.99", "Cl105": "H106 1.30", "H106": "Cl105 1.30"}, "bader_charges_e": {"Zr89": 2.69, "O97": -1.2, "Cl105": -0.42, "H106": 0.38, "sum over the atoms from the gas": -0.04}, "gap_eV": {"r²SCAN+rVV10": 3.71, "HSE06-D3(BJ)": 4.76}, "dipole_e_Å": -0.38}, {"state": "the path's start", "is": "no minimum, but the point from which DFT's free relaxation began, as the potential's search placed it", "energy_eV": -0.18, "lengths_Å": {"Cl105–H106": 1.28, "Zr89–Cl105": 4.37, "O97–H106": 2.55}}, {"state": "the path's end", "is": "a minimum", "energy_eV": -1.3, "lengths_Å": {"Cl105–H106": 2.39, "Zr89–Cl105": 2.46, "O97–H106": 0.97}, "stiff_vibrations_per_cm": [3666], "bonded_neighbours_Å": {"Zr89": "O81 2.04, O97 2.13, O77 2.21, O73 2.30, F94 2.10, F102 2.12, Cl105 2.46", "O97": "H106 0.97, Zr87 2.10, Zr89 2.13", "Cl105": "Zr89 2.46", "H106": "O97 0.97"}, "bader_charges_e": {"Zr89": 2.7, "O97": -1.32, "Cl105": -0.66, "H106": 0.68, "sum over the atoms from the gas": 0.02}, "gap_eV": {"r²SCAN+rVV10": 3.84, "HSE06-D3(BJ)": 4.81}, "dipole_e_Å": -0.15}]}, "structures": {"about": "Positions in Å of the reacting groups and the atoms that hold them, with the vacuum along +z. The minima and saddles are r²SCAN+rVV10's. The slab is periodic in its plane, so two bonded atoms may be printed a cell apart.", "the path's start": "O73 2.77 1.32 13.71; O77 3.21 -1.24 14.01; O81 5.14 1.68 14.74; Zr87 1.71 2.81 15.10; Zr89 3.78 0.28 15.36; F94 5.44 -0.97 15.85; O97 2.55 1.46 16.28; F102 2.78 -1.19 16.49; Cl105 3.75 0.96 19.67; H106 2.96 1.47 18.80", "the path's end": "O73 2.73 1.32 13.81; O77 3.24 -1.25 14.04; O81 5.13 1.61 14.66; Zr87 1.62 2.86 14.96; Zr89 3.85 0.27 15.52; F94 5.42 -1.11 15.74; O97 2.21 1.37 16.33; F102 2.73 -1.24 16.51; Cl105 4.74 1.02 17.69; H106 2.47 1.61 17.23"}, "run_times": ["search for the step's paths with the learned potential PET-MAD and D3(BJ) (106 atoms): 1,853 s on 16 vCPUs (AMD EPYC).", "starts for a second search with the learned potential PET-MAD and D3(BJ) (106 atoms): 224 s on 8 vCPUs (AMD EPYC).", "searches for saddles and their ends with a learned potential, and not DFT (106 atoms): 17 s on one shared H100.", "single points on a second search's paths with the learned potential PET-MAD and D3(BJ) (106 atoms): 73 s on 4 vCPUs (AMD EPYC).", "r²SCAN+rVV10 relaxation in VASP, with the learned potential PET-MAD choosing the steps, 5 runs (104 to 106 atoms): 278 to 1,578 s each on 32 vCPUs (AMD EPYC, Intel Xeon).", "r²SCAN+rVV10 single point in VASP, after a rough start in RPBE, 7 runs (104 to 106 atoms): 216 to 364 s each on 32 vCPUs (AMD EPYC, Intel Xeon).", "r²SCAN+rVV10 relaxation of a molecule in VASP, with the learned potential PET-MAD choosing the steps (2 atoms): 57 s on 8 vCPUs (AMD EPYC).", "r²SCAN+rVV10 single point of a molecule in VASP, after a rough start in RPBE (2 atoms): 91 s on 8 vCPUs (AMD EPYC).", "r²SCAN+rVV10 search for saddles and their ends in VASP, with the learned potential PET-MAD choosing the steps (106 atoms): 1,744 s on 32 vCPUs (AMD EPYC).", "search for the lowest product with the learned potential PET-MAD and D3(BJ) (106 atoms): 413 s on 16 vCPUs (AMD EPYC).", "rev-vdW-DF2 single point of a molecule in VASP, after a rough start in RPBE (2 atoms): 48 s on 8 vCPUs (AMD EPYC).", "RPBE single point of a molecule in VASP, after a rough start in RPBE (2 atoms): 26 s on 8 vCPUs (AMD EPYC).", "HSE06-D3(BJ) single point of a molecule in VASP, after a rough start in RPBE (2 atoms): 37 s on 8 vCPUs (AMD EPYC).", "rev-vdW-DF2 single point in VASP, after a rough start in RPBE, 3 runs (104 to 106 atoms): 198 to 241 s each on 16 vCPUs (AMD EPYC).", "RPBE single point in VASP, after a rough start in RPBE, 3 runs (104 to 106 atoms): 168 to 272 s each on 16 vCPUs (AMD EPYC).", "HSE06-D3(BJ) single point in VASP, after a rough start in RPBE, 3 runs (104 to 106 atoms): 819 to 905 s each on 32 vCPUs (Intel Xeon).", "r²SCAN+rVV10 force constants by finite differences in VASP, 3 runs (104 to 106 atoms): 4,323 to 6,018 s each on 32 vCPUs (AMD EPYC, Intel Xeon).", "r²SCAN+rVV10 force constants by finite differences in VASP (2 atoms): 359 s on 8 vCPUs (AMD EPYC)."]}